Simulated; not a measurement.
{"formula": "BaYS2", "space_group": "R3m", "property": "optical response and colour of a metal", "method": {"name": "r²SCAN+rVV10", "program": "dft", "known_error": "In our tests on 21 metals, its reflectance near 633 nm missed the measured one by 4 percentage points in the median, but by 19 to 28 in copper, TiN and AuAl₂, and in an earlier test by 38 in VN."}, "notes": ["The spectrum is that of independent particles, without local fields or spin–orbit coupling. The free electrons' damping isn't calculated, but taken as 0.1 eV. The transitions between bands are smeared by 0.1 eV, and their lifetimes, which would smooth peaks and dips, are left out.", "A reflectance is a flat surface's at normal incidence, and the colour is that of its mirror reflection in daylight. They and ε are means over polarisations. The film is free-standing and has that mean ε, and the sunlight is AM1.5G. The sphere is far smaller than the wavelength, and a value for a range is a mean over photon energy. The dip is the lowest clear local minimum from 390 to 750 nm, and its place is only rough.", "The lowest plasmon is taken as the first energy at which ε₁ rises through zero with an ε₂ under 2, or under 5 if that zero is sharp. The strongest peak of energy loss can lie far higher."], "caution": "The crystal's structure or ground state is in some doubt; see the notes after the results.", "structure": {"cell": {"a": 4.016, "c": 22.144}, "sites": [["Ba", "3a", 0, 0, 0], ["Y", "3a", 0, 0, 0.173], ["S", "3a", 0, 0, 0.574], ["S", "3a", 0, 0, 0.7678]], "relaxed_in": "r²SCAN+rVV10", "starting_structure": "a calculated one from the Alexandria database"}, "values": {"unscreened_plasma_energy_of_free_electrons_eV": 3.64, "least_unscreened_plasma_energy_over_polarisations_eV": 2.67, "polarisation_of_plasmon_and_onset": "across c", "lowest_plasmon_eV": 1.97, "interband_onset_eV": 0.54, "width_of_clear_window_above_plasmon_eV": 0.0, "reflectance_percent": {"450 nm": 11, "550 nm": 5, "633 nm": 22, "650 nm": 28}, "permittivity_at_633_nm": {"ε1": -0.24, "ε2": 1.6}, "dip_in_reflectance": {"wavelength_nm": 550, "reflectance_percent": 5}, "interband_ε2": {"0.5 eV": 0.44, "0.75 eV": 13, "1 eV": 11, "1.25 eV": 6.3, "1.5 eV": 3.7, "2 eV": 1.4, "3 eV": 1.2, "5 eV": 4.5}, "plasmonic_quality_−ε1/ε2_at_633_nm": 0.15, "colour_CIELAB": {"L*": 34, "a*": 28, "b*": -7, "C*": 29}, "sunlight_absorbed_by_an_opaque_piece_percent": 60, "daylight_through_a_10_nm_film_percent": 88, "width_of_hyperbolic_range_eV": 0.16, "absorption_of_a_small_sphere_in_water_um2_per_um3": {"400 to 700 nm": 14, "700 to 1350 nm": 28}, "mean_interband_ε2_from_800_to_2500_nm": 7.8}, "ground_state": {"method": "r²SCAN+rVV10", "program": "dft", "energy_above_hull_meV_per_atom": 86, "magnetic_order": "none"}, "notes_on_the_results": {"notes": ["The free electrons' plasma energy is 3.64 eV (4.0 across c and 2.7 along c). The plasmon is given for light polarised across c, where the crystal conducts best. With the transitions between bands, the lowest plasmon lies at 1.97 eV, where that polarisation's ε₁ rises through zero and ε₂, with the free electrons' part, is 1.3. By axis, the lowest plasmons are: 1.97 eV across c and 2.03 eV (a zero at 0.53 eV is too damped) along c.", "Up to 8 eV, the mean ε₂ of the transitions between bands has local peaks of 16 at 0.9 eV, 1.5 at 2.8 eV and 8.0 at 6.9 eV. For light polarised across c, the ε₂ of the transitions between bands first reaches 1 at 0.54 eV. It is over 1 at the plasmon, so no clear window, in which it would stay under 1, opens there.", "At 633 nm, depending on the polarisation, it reflects 19% across c and 28% along c, a contrast of 9 points.", "Between 0.5 and 5 eV, a small sphere of it in water absorbs with its most prominent peak at 1.61 eV, where its cross-section for each volume is 57 μm² per μm³ and ε is −2.8 + 2.3i. The sphere's plasmon needs ε₁ near −3.5 and a small ε₂.", "From 0.57 eV to 0.73 eV the crystal is hyperbolic: ε₁ is negative for one polarisation and positive for another, and in both larger in size than ε₂. The loss matters least at 0.64 eV, where ε is −27 + 8.9i across c and 16 + 6.9i along c. Its lower end is set by the positive ε₁, and just beyond it ε is 3.5 + 4.7i along c. Its upper end is set by the positive ε₁, and just beyond it ε is 24 + 27i along c.", "The remaining notes are on the crystal's structure and ground state.", "Another structure of this formula, one from Alexandria in space group R-3m, lies 78 meV per atom below the crystal."]}, "run_times": {"this_property": ["r²SCAN+rVV10 single point with independent-particle optics (4 atoms, 578 k-points, 289-point k-mesh for the optics, 57 bands, k·p interpolation between the k-points): 32 s on 4 vCPUs (Intel Xeon)."]}}